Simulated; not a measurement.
{"formula": "Y2MgRhO6", "space_group": "P2_1/c", "property": "relaxed structure and formation energy", "method": {"name": "r²SCAN", "program": "dft", "known_error": "On oxides and halides in our tests, it missed measured formation enthalpies by 0.07 eV per atom and volumes by 1% on average. Its competing phases and elements may have used one too. Put on one zero, their energies agreed within 0.13 meV per atom in nine of ten, but about one magnetic run in fifty ended in another state."}, "notes": ["A learned potential took the relaxation's first steps, and DFT finished it. No distortion of lower symmetry was looked for, except any that an order of spins or orbitals brings, so the crystal may be unstable against one.", "The hull is built from a list of measured and predicted phases of these elements, in the same method. Most of those were relaxed by a learned potential and then loosely by DFT, which in a few left the potential's cell as it was.", "In our tests the cohesive energies of 22 transition metals missed by 0.4 eV per atom on average, and a compound carries its elements' errors in proportion.", "A label such as O1 counts that element's sites, in the structure's order.", "Our list of phases has no other structure of this formula, so none was compared.", "Its gap is called direct or indirect in the zone of the magnetic cell, which is twice as large as the crystal's primitive cell and folds its bands.", "The calculation leaves out spin–orbit coupling, which is strong on Rh, and can change or remove the moments, and with them the order and any gap.", "r²SCAN can choose the wrong magnetic order, or give one to a crystal that really has none."], "caution": "Some of these results are doubtful; see the notes after them.", "structure": {"cell": {"a": 5.295, "b": 5.64, "c": 9.279, "beta": 125.14}, "sites": [["Y", "4e", 0.2703, 0.0728, 0.7474], ["Mg", "2a", 0, 0, 0], ["Rh", "2d", 0.5, 0, 0.5], ["O", "4e", 0.1378, 0.0404, 0.2537], ["O", "4e", 0.2491, 0.6952, 0.0597], ["O", "4e", 0.3773, 0.2015, 0.0598]], "relaxed_in": "r²SCAN", "before_relaxation": {"source": "a calculated one from the Open Quantum Materials Database", "space_group": "P2_1/c", "cell": {"a": 5.291, "b": 5.645, "c": 9.256, "beta": 124.62}, "sites": [["Y", "4e", 0.2704, 0.0736, 0.7489], ["Mg", "2a", 0, 0, 0], ["Rh", "2d", 0.5, 0, 0.5], ["O", "4e", 0.1344, 0.0413, 0.2516], ["O", "4e", 0.2477, 0.6941, 0.0584], ["O", "4e", 0.3745, 0.1972, 0.0596]]}}, "values": {"formation_energy_eV_per_atom": -2.818, "energy_above_hull_meV_per_atom": 20, "cohesive_energy_eV_per_atom": 6.06, "band_gap_eV": 0.27, "gap_is_direct": true, "least_direct_gap_eV": 0.27, "density_g_per_cm3": 5.88, "volume_Å3_per_atom": 11.33, "magnetic_order": "antiferromagnetic", "kind_of_order_is_decided_in_this_method": true, "net_moment_μB_per_formula_unit": 0.0, "dimensions_of_bonding": 3, "is_polar": false, "nearest_neighbours_Å": {"Rh–O": 1.98, "Mg–O": 2.04, "Y–O": 2.25}, "neighbours": {"Y": "8 O at 2.25 to 2.71 Å [1 more O at 3.20 Å]", "Mg": "6 O (4 at 2.04 and 2 at 2.08 Å) [MgO₆ octahedron]", "Rh": "6 O (2 at 1.98, 2 at 1.99 and 2 at 2.03 Å) [RhO₆ octahedron]", "O1": "1 Rh at 1.98 Å, 1 Mg at 2.04 Å and 2 Y at 2.25 and 2.30 Å", "O2": "1 Rh at 2.03 Å, 1 Mg at 2.04 Å and 3 Y (1 at 2.26, 1 at 2.48 and 1 at 2.67 Å)", "O3": "1 Rh at 1.99 Å, 1 Mg at 2.08 Å and 3 Y (1 at 2.29, 1 at 2.47 and 1 at 2.71 Å)"}, "shortest_distances_of_other_pairs_Å": {"Y–Mg": 3.06, "Y–Rh": 3.08, "Y–Y": 3.71, "Mg–Rh": 3.79}, "lowest_mixture_of_other_formulas": [{"formula": "Y2Rh2O7", "space_group": "Fd-3m", "share_of_atoms": 0.55, "formation_energy_eV_per_atom": -2.32, "structure_is_by_analogy": true}, {"formula": "Y2O3", "space_group": "Ia-3", "share_of_atoms": 0.25, "formation_energy_eV_per_atom": -3.871, "structure_is_from": "the Materials Project"}, {"formula": "MgO", "space_group": "Fm-3m", "share_of_atoms": 0.2, "formation_energy_eV_per_atom": -2.973, "structure_is_from": "the Materials Project"}], "energy_above_that_mixture_meV_per_atom": 20}, "notes_on_the_results": {"notes": ["Through its 8 O, Y shares faces with 1 Mg and 1 Rh, edges with 4 Y, 2 Mg and 2 Rh, and corners with 6 Y, 1 Mg and 1 Rh. Through its 6 O, Mg shares faces with 2 Y, edges with 4 Y, and corners with 2 Y and 6 Rh. Through its 6 O, Rh shares faces with 2 Y, edges with 4 Y, and corners with 2 Y and 6 Mg.", "The formation energy is relative to hcp Y (ferromagnetic in r²SCAN, unlike the real metal; the moments lower that metal by about 40 meV per Y atom), hcp Mg, fcc Rh and O₂ molecules.", "The relaxed crystal is itself among the listed phases, one built by analogy with a form of La₂MgRhO₆.", "Without a U, the gap in r²SCAN of a compound with moments on an open d shell can be several times too narrow."]}, "run_times": {"relaxation_and_ground_state": ["The learned potential PET-MAD, first guess at the structure, which DFT may not use (20 atoms): 14 s on 4 vCPUs (AMD EPYC).", "r²SCAN single point, 2 runs (20 atoms): 12 s (120 k-points, light settings) and 20 s (48 k-points, spin-polarised) on 4 vCPUs (AMD EPYC).", "r²SCAN single point, 15 runs (spin-polarised): from 11 s (20 atoms, 144 k-points, light settings) to 65 s (40 atoms, 210 k-points) on 16 vCPUs (AMD EPYC), summing to 7.2 min.", "r²SCAN relaxation (20 atoms, 180 k-points, spin-polarised, 9 steps): 42 s on 16 vCPUs (AMD EPYC).", "r²SCAN single point with band energies, 2 runs (40 atoms, 210 k-points, spin-polarised): 83 s (bands at 10 k-points) and 87 s (bands at 115 k-points) on 16 vCPUs (AMD EPYC).", "Together these used 2.9 vCPU-hours."]}}